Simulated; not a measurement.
{"property": "capture of carriers at a defect's level", "host": "4H-SiC", "formula": "SiC", "space_group": "P6_3mc", "defect": "vanadium (V, which isn't a vacancy) on a site of Si next to an interstitial C", "symbol": "V_Si–C_i", "level": "(+2/+1)", "lies_on": "the quasi-cubic site of Si", "method": "Every value is calculated by DFT, and not measured, in our plane-wave PAW DFT code. Each is under its method's name: the screened hybrid HSE06; DD-r²SCAN, which is r²SCAN with a share of 1/ε∞ = 0.151 of unscreened exact exchange; the middle-range hybrid HISS; or plain r²SCAN, whose gap is too narrow. The cell has 160 sites, on r²SCAN's lattice, with a shifted 2×2×2 k-mesh and smooth cutoffs centred on 390 eV (HSE06, DD-r²SCAN, HISS and r²SCAN). Each charge's start came from a search of many sites, shapes and spins in r²SCAN and HSE06, on an earlier build. HSE06 relaxed those starts. To find two states that a downhill path joins, one charge's structure is then given the other charge and relaxed. Each method relaxed both states at those spins, and followed each along the line through the minima, with closed shells kept unpolarised. Lower electronic states were searched for at both minima's structures, and not at the other points. The points take a looser SCF tolerance than the default, which moved a test's energy by under 0.2 meV. Where the carrier leaves its orbital on the defect, the difference of the two curves is extended as a straight line. Levels have Kumagai and Oba's correction (Phys. Rev. B 89, 195205), and count from that method's own band edges. The ions beyond the cell are added, as a second vibration that a point charge displaces, to the relaxation energies, Huang–Rhys factors, light, barriers and cross-sections. Cross-sections follow Alkauskas, Yan and Van de Walle (Phys. Rev. B 90, 075202), on each method's anharmonic curves. All take HSE06's electron–phonon coupling with the bands within 26 meV of the edge, uncorrected for the cell's charge, and a point charge's Sommerfeld factor at HSE06's harmonic mean mass. That analysis is by our own code. There is no spin–orbit coupling, dispersion term, vibrational entropy or narrowing of the gap by vibrations.", "lab_check": {"result": "This kind missed most of the marks that were set before it was compared with measurements. Only its levels passed. The figures are HSE06's, mostly for Si, Ge and GaN, and no gate oxide or silicon nitride was checked.", "levels": "Passed in HSE06 and DD-r²SCAN, and missed in the other two. 55 of 57 were found, and missed by 0.13 eV on average (10% of the gap), and by up to 0.67. DD-r²SCAN's missed by 0.13, HISS's by 0.18 and r²SCAN's by 0.28. Differences within a host missed by 0.14 eV, which is 90% of their mean size, though those over 0.2 eV had the right sign in 93% of pairs. The only three in oxides (Ga₂O₃ and ZnO) were all about 0.4 eV too shallow (34 to 71% of their depth). HSE06's gaps of GaN and AlN are 8% too narrow, and the other hybrids' 5 to 16% too wide. Oxides' gaps may be further off.", "relaxation_energies": "Missed. 20 were too large by 0.17 eV on average (53% of the measured mean), as an offset and not a factor, and the other hybrids' were larger still. In GaN about 0.07 eV of that comes from how the measured ones are defined. Changes within a host were good to 28%, and those over 0.1 eV had the right sign in 96% of pairs. Ten phonon energies were 37% too low, largely as they leave out the ions beyond the cell.", "light": "Missed. All 16 energies were too low, by 0.45 eV on average (17%; DD-r²SCAN's missed by 12% and HISS's by 11%) and by up to 1.3 in ZnO, though changes over 0.2 eV within a host all had the right sign. Ten widths in GaN were within 11% on average, but their order was unreliable.", "cross_sections": "Missed badly. 30 of 44 got a value. The 16 that release under three times their relaxation energy were off by a median factor of 10, and by up to 10⁵. The other 14 were off by a median factor of about 6,000, and by up to 10¹⁰ or more, nearly all too low, as were all 7 at attractive centres.", "barriers": "Missed. The cross-sections' own had a value for only 11, which missed by 0.02 eV on average, or as much as their size. Of the 16 classical barriers on the curves, 8 were under 0.1 eV, and the rest were 0.12 to 2.3 eV. So a high barrier or a small cross-section here doesn't show that the real capture is slow."}, "known_error": "A random sample, of 69 levels of 25 defects, was repeated in HSE06 in a cell about twice as large, at one k-point. In gaps over 2 eV the levels moved by 0.3% of the gap on average, the relaxation energies by 1.5% of their mean and the barriers by 5% of theirs. In narrower gaps those were 1.3%, 7% and 27%, the last mostly in a few cases. Cross-sections typically moved under twofold, but at worst by over 10⁵ (in Ge). By the later, fuller set of those repeats, about one in nine distances between the minima, and one in seven Huang–Rhys factors, moved by 10% or more. Searching 26 crossings in all coordinates changed their barriers by about 20% of their mean, and lowered 5 by over 0.1 eV. In a small cell, VASP's HSE06 repeated 172 sums of the two relaxation energies to 0.3% of their mean in the wider gaps, and to 0.5% in the narrower. In one more it ended in another electronic state, and was 55% higher. A barrier that rests on an extended curve is rough. Searching 61 defects again, with three times the random moves, found a lower state at 7 of their 183 stable charges (4%).", "definitions": "Q is the mass-weighted distance along the straight line from the higher charge's minimum (x = 0) to the lower's (x = 1). A charge's relaxation energy is its energy at the other's structure above its own minimum. Its phonon energy is from the cell's curvature along Q about that minimum, and its Huang–Rhys factor counts the phonons in its relaxation. A barrier on the curves is the least classical energy at which the two states meet, with the carrier at its band's edge. Tunnelling or a crossing off the line can make a real activation energy far lower, and a repulsive centre's field adds to it. Marcus's is (released − λ)²/4λ, for the mean relaxation energy λ, where the two are within twofold. A capture is inverted if it releases more than the final charge's relaxation energy. Light's energies are vertical ones, between the level and that band's edge. They're given where they lie in the gap and both charges keep the carrier on the defect, and don't show that it glows. A width is at half height, for a Gaussian. It takes one vibration along the line for all those in the cell, and so is narrower than they would give wherever soft and stiff ones both take part. A cross-section is for direct capture by many phonons alone, into one final structure, and is the coefficient over √(3kT/m), with the density-of-states mass. It leaves out capture through excited or hydrogen-like states, other vibrations, Auger capture and light, so a real one can be far larger. The carrier is taken to be in its band, though many oxides trap holes by themselves. A host's atom between the sites, with an empty site beside it, has sometimes just swung aside by about 1 Å, with its bonds whole. A small v is a vacancy.", "notes_with_values_in_HSE06_unless_they_name_another_method": ["Some of these results are doubtful; see the notes after them."], "band_gap_eV": {"HSE06": 3.14, "DD-r²SCAN": 3.5, "HISS": 3.68, "r²SCAN": 2.61}, "level_above_valence_band_eV": {"HSE06": 1.22, "DD-r²SCAN": 1.34, "HISS": 1.34, "r²SCAN": 0.97}, "distance_between_the_minima_u½Å": {"HSE06": 0.84, "DD-r²SCAN": 0.91, "HISS": 0.76, "r²SCAN": 1.2}, "longest_move_of_an_atom_Å": {"HSE06": 0.08, "DD-r²SCAN": 0.09, "HISS": 0.08, "r²SCAN": 0.12}, "part_of_each_relaxation_energy_from_ions_beyond_the_cell_eV": 0.09, "states": [{"charge": 2, "net_spin_μB": 1, "structure_in_HSE06": "One V lies between the sites, with 5 C at 1.77 to 2.13 Å and 3 Si at 2.47 to 2.56 Å. One C lies 0.84 Å from a 4-fold site of Si, with 2 C at 1.44 to 1.46 Å and 1 V at 1.77 Å. Those two atoms are 1.77 Å apart.", "relaxation_energy_eV": {"HSE06": 0.36, "DD-r²SCAN": 0.38, "HISS": 0.38, "r²SCAN": 0.41}, "phonon_energy_meV": {"HSE06": 58, "DD-r²SCAN": 55, "HISS": 66, "r²SCAN": 44}, "Huang_Rhys_factor": {"HSE06": 5.5, "DD-r²SCAN": 6.1, "HISS": 5.2, "r²SCAN": 8.1}}, {"charge": 1, "net_spin_μB": 2, "structure_in_HSE06": "One V lies between the sites, with 5 C at 1.78 to 2.15 Å and 3 Si at 2.47 to 2.52 Å. One C lies 0.84 Å from a 4-fold site of Si, with 2 C at 1.44 to 1.48 Å and 1 V at 1.78 Å. Those two atoms are 1.78 Å apart.", "relaxation_energy_eV": {"HSE06": 0.34, "DD-r²SCAN": 0.36, "HISS": 0.37, "r²SCAN": 0.34}, "phonon_energy_meV": {"HSE06": 55, "DD-r²SCAN": 53, "HISS": 65, "r²SCAN": 39}, "Huang_Rhys_factor": {"HSE06": 5.3, "DD-r²SCAN": 5.8, "HISS": 5.1, "r²SCAN": 7.2}}], "electron_capture": {"reaction": "V_Si–C_i(+2) + e⁻ → V_Si–C_i(+1)", "centre": "attractive", "energy_released_eV": {"HSE06": 1.92, "DD-r²SCAN": 2.16, "HISS": 2.34, "r²SCAN": 1.64}, "barrier_rests_on_an_extended_curve_in": "HSE06, DD-r²SCAN, HISS and r²SCAN", "barrier_on_the_curves_eV": {"HSE06": "over 2.5", "DD-r²SCAN": "over 2.5", "HISS": "over 2.5"}, "Marcus's_barrier_eV": {"HSE06": 1.74, "DD-r²SCAN": 2.17, "HISS": "over 2.5", "r²SCAN": 1.05}, "emitted_light_eV": {"HSE06": 1.58, "DD-r²SCAN": 1.81, "HISS": 1.97, "r²SCAN": 1.3}, "its_width_at_0_K_eV": {"HSE06": 0.36, "DD-r²SCAN": 0.36, "HISS": 0.39, "r²SCAN": 0.33}, "absorbed_light_that_frees_the_carrier_eV": {"HSE06": 2.28, "DD-r²SCAN": 2.55, "HISS": 2.73, "r²SCAN": 2.05}, "doubts_on_the_cross_section": "In HSE06 the capture releases over three times its relaxation energy, where one vibration gives far too little, and other routes usually take over. An attractive centre often captures much faster through its hydrogen-like states.", "direct_multiphonon_cross_section_at_300_K_cm²": {"HSE06": 1.5e-22, "DD-r²SCAN": 1.3e-24, "HISS": "under 1e-24", "r²SCAN": 1.6e-20}, "in_HSE06": {"coupling_eV_per_u½Å": 0.11, "coupling_taken_at": "V_Si–C_i(+1)", "Sommerfeld_factor_at_300_K": 19.0, "coefficient_at_300_K_cm³_per_s": 3e-15, "cross_section_cm²": {"150 K": 1.6e-22, "450 K": 3e-22}, "its_activation_energy_near_300_K_eV": 0.02}}, "hole_capture": {"reaction": "V_Si–C_i(+1) + h⁺ → V_Si–C_i(+2)", "centre": "repulsive", "energy_released_eV": {"HSE06": 1.22, "DD-r²SCAN": 1.34, "HISS": 1.34, "r²SCAN": 0.97}, "Marcus's_barrier_eV": {"HSE06": 0.54, "DD-r²SCAN": 0.63, "HISS": 0.61, "r²SCAN": 0.23}, "emitted_light_eV": {"HSE06": 0.86, "DD-r²SCAN": 0.95, "HISS": 0.96, "r²SCAN": 0.55}, "its_width_at_0_K_eV": {"HSE06": 0.38, "DD-r²SCAN": 0.39, "HISS": 0.41, "r²SCAN": 0.38}, "absorbed_light_that_frees_the_carrier_eV": {"HSE06": 1.56, "DD-r²SCAN": 1.7, "HISS": 1.71, "r²SCAN": 1.31}, "doubts_on_the_cross_section": "In HSE06 the capture releases over three times its relaxation energy, where one vibration gives far too little, and other routes usually take over.", "direct_multiphonon_cross_section_at_300_K_cm²": {"HSE06": 1.4e-20, "DD-r²SCAN": 4.4e-21, "HISS": 4.5e-21, "r²SCAN": 1.2e-18}, "its_range_among_the_hybrids_in_decades": 0.5, "in_HSE06": {"coupling_eV_per_u½Å": 0.041, "coupling_taken_at": "V_Si–C_i(+2)", "Sommerfeld_factor_at_300_K": 0.0028, "coefficient_at_300_K_cm³_per_s": 1.2e-13, "cross_section_cm²": {"150 K": 1.3e-21, "450 K": 6.5e-20}, "its_activation_energy_near_300_K_eV": 0.09}}, "agreement_between_methods": {"the_level_lies": {"in the gap's lower half": "HSE06, DD-r²SCAN, HISS and r²SCAN"}, "the_lower_barrier_on_the_curves_is": {"the hole's": "HSE06, DD-r²SCAN, HISS and r²SCAN"}, "the_electron's_capture_is": {"inverted": "HSE06, DD-r²SCAN, HISS and r²SCAN"}, "the_hole's_capture_is": {"inverted": "HSE06, DD-r²SCAN, HISS and r²SCAN"}, "range_of_λ_among_the_hybrids_as_percent_of_its_mean": 7}, "atoms_in_HSE06": {"orbital_that_takes_the_carrier": "By Löwdin's projections at x = 0.5 and one k-point, which can make like atoms differ, it has 68% on V1 (mostly d), and 2% on the half of the atoms that is furthest from the defect.", "bonds_and_near_distances_that_change_most_Å_from_+2_to_+1": ["Si1–C3 2.172 → 2.276", "C6–Si2 1.980 → 1.918", "C6–V1 2.088 → 2.148", "C4–V1 1.892 → 1.936", "C5–V1 1.892 → 1.935", "Si1–V1 2.559 → 2.518"], "columns": "atom | place at x = 0, in Å from the defect's middle | move to x = 1, in Å | moments at x = 0 and 1, in μB | Bader charges likewise", "nearest_atoms": ["V1 | -0.39 0.22 -0.77 | 0.03 -0.02 0.00 | 0.42 1.05 | 1.53 1.44", "C1 | 0.39 -0.22 0.77 | -0.05 0.03 0.06 | 0.15 0.24 | -0.37 -0.38", "C2 | -0.02 0.01 2.12 | -0.01 0.00 0.07 | 0.04 0.06 | -1.82 -1.92", "C3 | 1.38 -0.79 -0.14 | -0.01 0.01 0.07 | 0.07 0.07 | -1.79 -1.82", "C4 | -1.91 -0.86 -0.49 | -0.02 -0.03 -0.04 | 0.03 0.03 | -2.44 -2.56", "C5 | -0.21 2.09 -0.49 | 0.02 0.03 -0.03 | 0.03 0.03 | -2.44 -2.55", "C6 | -0.21 0.13 -2.85 | -0.01 0.00 -0.07 | 0.00 0.04 | -2.70 -2.76", "Si1 | 1.38 -0.79 -2.31 | -0.03 0.02 -0.03 | 0.01 0.04 | 2.73 2.62", "Si2 | -0.18 0.10 -4.82 | -0.02 0.01 -0.01 | 0.00 0.02 | 2.84 2.86"]}, "curves_in_HSE06": {"columns": "x | Q in u½Å | the cell's energy in eV above its own minimum, of V_Si–C_i(+2) | of V_Si–C_i(+1). Brackets mark a point that the curve leaves out, as one charge's electrons are changing their state there or before it, and a dash one that wasn't obtained.", "points": ["-2.98 | -2.50 | 2.609 | –", "-2.20 | -1.85 | 1.407 | (2.494)", "-1.46 | -1.22 | 0.605 | 1.463", "-0.71 | -0.60 | 0.142 | 0.720", "0.00 | 0.00 | 0.000 | 0.251", "0.25 | 0.21 | 0.017 | 0.142", "0.50 | 0.42 | 0.069 | 0.063", "0.75 | 0.63 | 0.155 | 0.016", "1.00 | 0.84 | 0.274 | 0.000", "1.74 | 1.46 | 0.823 | 0.142", "2.52 | 2.11 | 1.707 | 0.603", "3.32 | 2.78 | (2.699) | 1.402", "4.14 | 3.47 | – | 2.602"]}, "host_crystal": {"primitive_cell_Å": ["3.0779 0.0000 0.0000", "-1.5390 2.6655 0.0000", "0.0000 0.0000 10.0772"], "supercell_matrix": [[0, 4, 0], [2, -1, -1], [-5, -2, 0]], "nearest_image_Å": 12.3, "means_over_directions_in_r²SCAN": {"optical_permittivity": 6.64, "static_permittivity": 10.0, "mean_longitudinal_optical_phonon_meV": 121}, "masses_of_one_band_and_valley_in_HSE06": {"electron": {"density_of_states": 0.35, "harmonic_mean": 0.34}, "hole": {"density_of_states": 1.6, "harmonic_mean": 0.68}}}, "notes_on_the_results": {"notes_with_values_in_HSE06_unless_they_name_another_method": ["In V_Si–C_i(+2), V has left its site.", "This V_Si–C_i(+1) lies 0.38 eV above the lowest that was found at that charge, and so is metastable. The level between the two charges' lowest states is at 0.85 eV from the valence band's edge.", "In V_Si–C_i(+1), V has left its site."]}, "run_times": ["HSE06 relaxation and search for lower electronic states in our DFT code, 4 runs (161 atoms): 25 to 45 s each on one H100.", "HSE06 in our DFT code: both charges' relaxations, the points of both curves, and the searches for lower electronic states (161 atoms): 273 s on one H100.", "HSE06 relaxation of the perfect supercell, and band edges in the primitive cell, in our DFT code (160 atoms): 12 s on one H200.", "HSE06 electron–phonon couplings with the band edges in our DFT code (161 atoms): 141 s on one H100.", "DD-r²SCAN in our DFT code: both charges' relaxations, the points of both curves, and the searches for lower electronic states (161 atoms): 315 s on one H100.", "DD-r²SCAN relaxation of the perfect supercell, and band edges in the primitive cell, in our DFT code (160 atoms): 15 s on one H100.", "HISS in our DFT code: both charges' relaxations, the points of both curves, and the searches for lower electronic states (161 atoms): 341 s on one H100.", "HISS relaxation of the perfect supercell, and band edges in the primitive cell, in our DFT code (160 atoms): 33 s on one H200.", "r²SCAN in our DFT code: both charges' relaxations, the points of both curves, and the searches for lower electronic states (161 atoms): 987 s on 32 vCPUs (Intel Xeon 6975P-C).", "r²SCAN relaxation of the perfect supercell, and band edges in the primitive cell, in our DFT code (160 atoms): 17 s on 32 vCPUs (AMD EPYC)."]}